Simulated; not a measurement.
{"material": "amorphous SiO₂/largely crystalline HfO₂ with an oxide layer of 75% Th and 25% Mo", "family": "dipole layers between amorphous silica and largely crystalline hafnia", "design": {"dopant": "Mo", "codopant": "Th", "share": 75}, "added_cations_1e14_per_cm2": {"Mo": 1.81, "Th": 5.44}, "method": "Learned potentials made this structure. NEP89 quenched the two films, and PET-MAD relaxed them, and then, with every mass set to 25 u, melted the middle of the stack at 5000 K, held it at 3200 K for 4.5 ps, cooled it to 1400 K in 9 ps and then to 100 K, and relaxed it. r²SCAN at 500 eV (PAW, Γ point, dipole correction) then relaxed it for up to 12 steps, towards 0.12 eV/Å. Atoms tagged 0 stayed where the potentials put them, and those tagged 2 moved as one body. The undoped stacks' and crystalline oxides' values were calculated beforehand in the DFT code, with the same PAW files. A threshold shift is the vacuum step of a blank, which is the same stack with a layer of HfO₂, less this stack's.", "check_against_measurements": "This method missed its check: for six elements, differences between mean shifts were 0.32 V off, where 0.25 was allowed and predicting no change gives 0.44. That supports a large change's direction, and not its size. The other quantities are unchecked. No measured shift was compared for Mo. No measured shift was compared for Th.", "limits": "There is no silicon channel, gate metal or fixed charge, and the layer was put at the interface by hand. The potentials have no explicit long-range electrostatics. PET-MAD's energies favour large dipoles more than r²SCAN's do, so it probably exaggerates differences between layers. The slab's free faces can set its gap. The melt's height is fixed by an assumed volume for each oxide, which the added thickness mostly repeats.", "note": "This is one small glass. Its step scatters from glass to glass by 0.6 to 1.2 V, depending on the layer, so only the mean of many is a prediction. A state's shares are as the DFT code divides it among the atoms, and another division would give other shares.", "zero_of_the_shifts": "The blank only adds HfO₂ to HfO₂, which should shift nothing, yet its vacuum step lies 0.26 ± 0.05 V from that of the stack with no layer, for an unknown cause. So the zero of these shifts is unsure by about that much, and those from the blank were mostly more negative than the measured ones.", "threshold_shift_of_all_cells_V": {"mean": -0.302, "standard_error": 0.068, "cells": 125, "mean_from_the_stack_with_no_layer": -0.033}, "r2SCAN": {"vacuum_step_hafnia_less_silica_eV": -1.101, "slab_gap_eV": 2.604, "highest_filled_state_shares": {"O": 0.95, "Si": 0.01, "Hf": 0.02, "Th": 0.02, "Mo": 0.0}, "lowest_empty_state_shares": {"O": 0.39, "Si": 0.02, "Hf": 0.02, "Th": 0.01, "Mo": 0.56}, "threshold_shift_V": 0.135, "largest_force_left_eV_per_angstrom": 0.109, "dopants": {"Mo": {"effective_coordination_number": 4.25, "oxygen_bond_angstrom": 1.802, "share_of_its_oxygens_on_Si": 0.22, "share_of_its_oxygens_on_Hf": 0.44}, "Th": {"effective_coordination_number": 6.12, "oxygen_bond_angstrom": 2.363, "share_of_its_oxygens_on_Si": 0.37, "share_of_its_oxygens_on_Hf": 0.53}}, "Si_O_Si_bridges": 41, "oxygens_on_one_Si": 14, "O_O_bonds": 0}, "HSE06_on_that_structure": {"vacuum_step_hafnia_less_silica_eV": -1.2, "slab_gap_eV": 3.64}, "structure_from_the_learned_potentials": {"cell_angstrom": [10.5, 10.5, 30.0], "elements": "O Si Si Si O O O Si O O O O O O O Si O O Si Si O O Si O O Si O O Si O Si O Si O Si O O O Si O O O O O Si Si O O O Si O O O O Si O O Si O O O O O Si O Si O Si Si Si O O O O Hf O O O Hf Hf O Hf O Hf Hf O O Hf O O O O Hf O O O O Hf Hf O O O Hf O O Hf O O O O Hf O Hf Hf O O Hf Hf Hf O O O O O O O O O Hf O O Hf Hf Hf Hf O O O O Hf O O O O O Th O O O O O O Th O O O O O O O Mo Th O Th O Mo O Th Th O", "tags": "00010101100101010011101101110001011110000001000010010101011110101100010112121211111222221212111212222222112122211212121121221211112122121122211111111111111111111111111111", "positions_angstrom": [[7.743, 0.365, 5.561], [9.655, 6.299, 8.18], [7.18, 1.645, 6.436], [8.139, 6.227, 10.822], [1.966, 5.513, 5.763], [2.994, 3.826, 9.734], [10.245, 7.582, 7.395], [2.275, 9.576, 10.306], [0.945, 10.407, 10.798], [6.762, 8.245, 5.367], [7.498, 1.3, 8.014], [9.46, 1.653, 10.278], [8.402, 5.485, 7.53], [5.434, 9.538, 11.749], [0.429, 5.288, 8.102], [7.625, 10.363, 13.895], [3.124, 0.401, 6.788], [3.268, 7.054, 7.526], [0.733, 6.351, 15.141], [2.314, 3.812, 11.16], [7.534, 4.738, 10.625], [9.973, 4.476, 5.81], [3.151, 6.618, 10.925], [2.085, 6.174, 14.188], [5.882, 6.712, 7.354], [9.022, 4.991, 13.299], [6.292, 2.341, 19.078], [7.356, 9.984, 10.091], [1.796, 0.036, 7.658], [5.55, 1.588, 6.237], [4.544, 6.226, 8.112], [2.428, 8.078, 10.92], [3.195, 3.532, 8.204], [9.192, 6.677, 9.663], [3.496, 2.395, 13.636], [4.558, 2.75, 14.835], [7.52, 4.641, 13.811], [1.057, 1.199, 8.552], [6.973, 10.341, 8.563], [4.412, 6.795, 5.228], [4.245, 4.676, 7.73], [9.366, 8.758, 5.376], [4.045, 2.17, 8.313], [4.013, 6.557, 12.327], [7.913, 9.271, 5.956], [8.308, 4.665, 6.132], [7.144, 5.593, 5.329], [2.264, 9.379, 8.703], [3.309, 3.472, 12.401], [2.872, 6.86, 5.948], [5.365, 10.351, 8.205], [4.268, 6.437, 9.734], [7.734, 9.245, 7.605], [3.472, 0.115, 10.602], [6.051, 6.814, 5.742], [1.21, 2.613, 11.012], [7.751, 3.126, 6.106], [6.913, 9.012, 11.358], [0.532, 7.912, 15.45], [2.023, 5.449, 11.214], [10.08, 5.477, 14.431], [1.903, 3.441, 7.192], [9.004, 6.174, 12.2], [0.908, 4.65, 6.669], [7.594, 1.35, 13.206], [4.696, 0.497, 11.581], [0.64, 10.018, 6.687], [0.274, 8.526, 6.195], [4.538, 0.976, 7.355], [0.536, 1.368, 10.127], [1.712, 7.989, 5.558], [7.8, 9.276, 12.691], [5.867, 7.529, 17.133], [2.168, 5.828, 22.951], [5.37, 0.355, 19.46], [10.141, 2.332, 22.745], [7.67, 7.552, 21.161], [2.169, 9.328, 22.954], [2.426, 2.404, 20.633], [2.562, 5.636, 20.728], [1.364, 5.467, 19.1], [7.801, 2.39, 20.441], [9.246, 3.991, 20.292], [3.635, 9.327, 24.351], [6.299, 0.584, 23.25], [7.414, 2.335, 22.952], [4.886, 5.833, 22.767], [6.299, 7.582, 23.25], [9.091, 0.879, 20.89], [4.93, 0.581, 24.724], [4.564, 8.384, 14.138], [7.745, 4.084, 24.768], [8.434, 9.424, 20.836], [3.962, 5.966, 19.243], [1.362, 4.052, 21.21], [7.412, 9.333, 22.955], [1.76, 7.483, 21.109], [3.634, 2.326, 24.352], [8.891, 2.332, 24.332], [10.184, 7.582, 24.699], [7.743, 0.585, 24.767], [10.14, 5.831, 22.744], [3.633, 5.827, 24.349], [4.886, 9.332, 22.768], [10.249, 9.254, 20.001], [10.43, 0.763, 19.298], [2.486, 7.576, 24.768], [3.122, 10.032, 16.245], [2.487, 4.077, 24.767], [4.93, 7.578, 24.725], [1.055, 0.577, 23.232], [9.913, 10.189, 17.593], [2.724, 6.167, 17.649], [1.054, 4.077, 23.23], [1.719, 0.095, 18.397], [2.486, 0.577, 24.772], [4.828, 3.896, 18.93], [8.891, 5.831, 24.332], [1.144, 9.348, 16.725], [5.02, 5.6, 14.693], [10.185, 4.079, 24.7], [3.4, 4.024, 17.48], [10.182, 0.582, 24.7], [4.93, 4.081, 24.726], [3.947, 9.609, 19.981], [4.887, 2.334, 22.769], [6.5, 0.701, 21.145], [3.493, 7.276, 16.079], [2.035, 9.156, 19.985], [8.923, 2.025, 18.616], [2.169, 2.326, 22.954], [8.28, 5.623, 21.001], [1.054, 7.578, 23.23], [8.89, 9.331, 24.332], [4.825, 9.084, 16.099], [7.413, 5.832, 22.953], [0.429, 2.946, 16.494], [8.154, 2.357, 15.912], [7.744, 7.582, 24.766], [6.299, 4.083, 23.25], [10.14, 9.332, 22.745], [3.818, 3.932, 20.712], [1.487, 0.589, 20.985], [0.911, 0.531, 15.681], [6.818, 4.243, 21.074], [10.132, 1.974, 14.586], [6.474, 10.01, 15.036], [2.076, 2.337, 14.409], [8.283, 6.085, 18.98], [1.993, 8.031, 18.227], [7.348, 9.848, 19.186], [8.366, 8.118, 17.049], [6.463, 3.809, 15.555], [5.71, 1.619, 11.015], [8.956, 10.447, 14.839], [9.511, 3.505, 12.793], [1.022, 5.621, 16.574], [8.163, 5.554, 16.296], [7.048, 7.456, 10.935], [6.117, 4.778, 17.624], [7.458, 6.703, 17.43], [7.879, 0.233, 17.029], [4.031, 0.994, 12.984], [7.722, 2.578, 11.27], [5.52, 10.49, 17.445], [3.864, 6.752, 14.153], [3.814, 1.88, 19.14], [10.177, 4.194, 18.178], [2.497, 1.888, 16.822], [1.131, 2.534, 19.043]]}, "structure_after_r2SCAN": {"cell_angstrom": [10.5, 10.5, 30.0], "elements": "O Si Si Si O O O Si O O O O O O O Si O O Si Si O O Si O O Si O O Si O Si O Si O Si O O O Si O O O O O Si Si O O O Si O O O O Si O O Si O O O O O Si O Si O Si Si Si O O O O Hf O O O Hf Hf O Hf O Hf Hf O O Hf O O O O Hf O O O O Hf Hf O O O Hf O O Hf O O O O Hf O Hf Hf O O Hf Hf Hf O O O O O O O O O Hf O O Hf Hf Hf Hf O O O O Hf O O O O O Th O O O O O O Th O O O O O O O Mo Th O Th O Mo O Th Th O", "tags": "00010101100101010011101101110001011110000001000010010101011110101100010112121211111222221212111212222222112122211212121121221211112122121122211111111111111111111111111111", "positions_angstrom": [[7.743, 0.365, 5.561], [9.655, 6.299, 8.18], [7.18, 1.645, 6.436], [8.19, 6.28, 10.842], [1.966, 5.513, 5.763], [2.999, 3.866, 9.718], [10.245, 7.582, 7.395], [2.341, 9.585, 10.305], [1.032, 10.43, 10.823], [6.762, 8.245, 5.367], [7.498, 1.3, 8.014], [9.531, 1.669, 10.317], [8.402, 5.485, 7.53], [5.53, 9.591, 11.802], [0.429, 5.288, 8.102], [7.778, 10.447, 13.864], [3.124, 0.401, 6.788], [3.268, 7.054, 7.526], [0.888, 6.426, 15.088], [2.384, 3.834, 11.172], [7.572, 4.804, 10.633], [9.973, 4.476, 5.81], [3.21, 6.639, 10.937], [2.236, 6.249, 14.145], [5.882, 6.712, 7.354], [9.172, 5.039, 13.263], [6.458, 2.447, 18.957], [7.389, 9.99, 10.075], [1.796, 0.036, 7.658], [5.55, 1.588, 6.237], [4.544, 6.226, 8.112], [2.485, 8.095, 10.927], [3.195, 3.532, 8.204], [9.208, 6.718, 9.65], [3.622, 2.453, 13.612], [4.686, 2.77, 14.82], [7.678, 4.642, 13.775], [1.057, 1.199, 8.552], [6.973, 10.341, 8.563], [4.412, 6.795, 5.228], [4.245, 4.676, 7.73], [9.366, 8.758, 5.376], [4.045, 2.17, 8.313], [4.127, 6.612, 12.297], [7.913, 9.271, 5.956], [8.308, 4.665, 6.132], [7.144, 5.593, 5.329], [2.264, 9.379, 8.703], [3.443, 3.515, 12.368], [2.872, 6.86, 5.948], [5.365, 10.351, 8.205], [4.301, 6.45, 9.726], [7.734, 9.245, 7.605], [3.568, 0.096, 10.577], [6.051, 6.814, 5.742], [1.313, 2.602, 11.034], [7.751, 3.126, 6.106], [6.994, 9.061, 11.379], [0.666, 7.988, 15.391], [2.088, 5.468, 11.249], [10.231, 5.526, 14.398], [1.903, 3.441, 7.192], [9.107, 6.23, 12.183], [0.908, 4.65, 6.669], [7.722, 1.432, 13.184], [4.766, 0.523, 11.576], [0.64, 10.018, 6.687], [0.274, 8.526, 6.195], [4.538, 0.976, 7.355], [0.601, 1.378, 10.148], [1.712, 7.989, 5.558], [7.944, 9.363, 12.66], [6.013, 7.654, 17.08], [2.279, 5.958, 22.884], [5.492, 0.467, 19.396], [10.252, 2.463, 22.677], [7.746, 7.681, 21.108], [2.28, 9.459, 22.887], [2.565, 2.527, 20.601], [2.702, 5.759, 20.678], [1.53, 5.556, 19.037], [7.925, 2.499, 20.372], [9.342, 4.122, 20.258], [3.746, 9.457, 24.284], [6.41, 0.714, 23.182], [7.525, 2.466, 22.885], [4.997, 5.964, 22.7], [6.41, 7.712, 23.183], [9.201, 0.984, 20.846], [5.04, 0.711, 24.657], [4.772, 8.423, 14.108], [7.856, 4.214, 24.701], [8.595, 9.521, 20.789], [4.113, 6.098, 19.209], [1.498, 4.179, 21.157], [7.522, 9.464, 22.888], [1.899, 7.607, 21.048], [3.745, 2.457, 24.284], [9.002, 2.462, 24.265], [10.295, 7.713, 24.632], [7.854, 0.715, 24.7], [10.251, 5.962, 22.677], [3.744, 5.958, 24.282], [4.997, 9.463, 22.701], [10.388, 9.353, 19.948], [10.573, 0.869, 19.258], [2.597, 7.707, 24.701], [3.258, 10.091, 16.202], [2.598, 4.208, 24.7], [5.041, 7.709, 24.658], [1.166, 0.708, 23.165], [10.046, 10.316, 17.553], [2.884, 6.252, 17.602], [1.166, 4.207, 23.162], [1.86, 0.193, 18.338], [2.597, 0.707, 24.705], [5.002, 4.018, 18.925], [9.002, 5.961, 24.265], [1.261, 9.434, 16.668], [5.177, 5.63, 14.651], [10.296, 4.209, 24.633], [3.613, 4.117, 17.439], [10.293, 0.712, 24.633], [5.041, 4.211, 24.659], [4.1, 9.694, 19.91], [4.998, 2.464, 22.702], [6.576, 0.873, 21.08], [3.647, 7.355, 16.034], [2.189, 9.257, 19.906], [9.086, 2.152, 18.592], [2.28, 2.456, 22.887], [8.352, 5.744, 20.921], [1.165, 7.709, 23.163], [9.001, 9.462, 24.265], [4.971, 9.171, 16.036], [7.524, 5.963, 22.886], [0.622, 3.032, 16.481], [8.294, 2.476, 15.906], [7.856, 7.712, 24.699], [6.41, 4.213, 23.183], [10.251, 9.462, 22.677], [3.946, 4.057, 20.67], [1.621, 0.702, 20.929], [1.078, 0.626, 15.642], [6.887, 4.361, 20.982], [10.282, 2.088, 14.583], [6.631, 10.1, 14.998], [2.196, 2.449, 14.376], [8.453, 6.241, 18.926], [2.119, 8.12, 18.168], [7.498, 9.991, 19.149], [8.524, 8.245, 16.98], [6.595, 3.939, 15.558], [5.774, 1.652, 11.016], [9.109, 10.548, 14.806], [9.679, 3.575, 12.727], [1.19, 5.708, 16.52], [8.279, 5.673, 16.22], [7.102, 7.498, 10.997], [6.299, 4.929, 17.631], [7.612, 6.836, 17.371], [8.004, 0.349, 16.998], [4.071, 1.023, 12.965], [7.789, 2.646, 11.266], [5.65, 10.603, 17.381], [4.025, 6.811, 14.126], [3.969, 1.985, 19.132], [10.325, 4.279, 18.144], [2.674, 1.956, 16.763], [1.267, 2.641, 19.027]]}, "run_times": ["melt and quench of 2 cells with the learned potential PET-MAD, 64 runs (170 atoms): 2,316 to 6,025 s each on 4 vCPUs (AMD EPYC, Intel Xeon).", "r²SCAN relaxation, 127 runs (170 atoms): 137 to 1,621 s each on 16 vCPUs (AMD EPYC, Intel Xeon).", "HSE06 single point, 4 runs (170 atoms): 528 to 2,302 s each on 16 vCPUs (AMD EPYC, Intel Xeon)."]}